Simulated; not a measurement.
{"formula": "Rb2BiF5", "space_group": "Pnma", "property": "Bader charges", "method": {"name": "r²SCAN, with Bader's analysis of the density", "program": "our DFT code", "known_error": "In our tests on over 100 crystals, our DFT code's and VASP's mean charges of an element differed by 0.01 e in the median, and by about 0.3 e at most, in perchlorates, where our DFT code's match a calculation with all the electrons."}, "notes": ["A Bader charge is not an oxidation state: in a salt it's usually smaller, and in an alloy it also counts how the atoms share the space.", "Our own script averages the atoms' charges, and gives any maximum of the density on a bond between two like atoms of a non-metal or metalloid to those atoms.", "The values leave out spin–orbit coupling.", "The remaining notes are on the crystal's structure and ground state.", "Without spin–orbit coupling, the gap in r²SCAN of a compound of Pb, Bi or Po can be far wider than the real one, as it is in PbTe and Bi₂Te₃.", "With spin–orbit coupling a gap in r²SCAN is usually too narrow, so it needn't be nearer the real one than the gap without."], "caution": "The crystal's structure or ground state is in some doubt; see the notes after the results.", "values": {"mean_charges_e": {"Rb": 0.91, "Bi": 2.23, "F": -0.81}, "mean_basin_volumes_Å3": {"Rb": 24.7, "Bi": 17.1, "F": 16.4}}, "structure": {"cell": {"a": 11.257, "b": 7.679, "c": 6.877}, "sites": [["Rb", "8d", 0.1697, 0.0041, 0.0432], ["Bi", "4c", 0.0044, 0.25, 0.5594], ["F", "4c", 0.0137, 0.25, 0.8889], ["F", "4c", 0.1737, 0.25, 0.3714], ["F", "4c", 0.3122, 0.25, 0.8497], ["F", "8d", 0.0711, 0.5376, 0.6521]], "relaxed_in": "r²SCAN", "starting_structure": "a calculated one from the Alexandria database"}, "ground_state": {"method": "r²SCAN", "program": "our DFT code", "energy_above_hull_meV_per_atom": 0, "magnetic_order": "none"}, "notes_on_the_results": {"notes": ["The remaining notes are on the crystal's structure and ground state.", "The ground state's band edges weren't searched for again with spin–orbit coupling, so its gap with that may be too wide."]}, "run_times": {"this_property": ["Our DFT code, r²SCAN single point with Bader charges (32 atoms, 72 k-points): 26 s on 16 vCPUs (Intel Xeon)."]}}